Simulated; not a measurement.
{"property": "core-level binding energies and their shifts (XPS)", "surface": "hydroxylated wurtzite ZnO(0001), with 5.6 bridging OH per nm²", "species": "What this step leaves on the surface.", "step": "First ligand exchange, on hydroxylated wurtzite ZnO(0001), with 5.6 bridging OH per nm²: Hf(NMe₂)₄ binds at O–H and loses NMe₂ as HNMe₂", "equation": "O–H* + Hf(NMe₂)₄ → O–Hf(NMe₂)₃* + HNMe₂", "notation": "A star marks what is bound to the surface. NMe₂ is dimethylamido.", "molecules": ["Hf(NMe₂)₄, tetrakis(dimethylamido)hafnium (TDMAH)", "HNMe₂, dimethylamine"], "structure_from": "r²SCAN+rVV10 in our DFT code relaxed it, after a search with a learned potential. In that functional the step's energy is -3.19 eV, where a negative one is downhill. That doesn't show that the step occurs, and the product may have lower forms.", "series": ["Core levels after a step on several surfaces: Hf(NMe₂)₄ binds at X–H and loses NMe₂ as HNMe₂, changing the surface", "Core levels after a step on hydroxylated wurtzite ZnO(0001), with 5.6 bridging OH per nm²: M(NMe₂)₄ binds at O–H and loses NMe₂ as HNMe₂, changing the central atom M", "Core levels after a step on hydroxylated wurtzite ZnO(0001), with 5.6 bridging OH per nm²: HfL₄ binds at O–H and loses L as HL, changing the ligand L"], "slab": "The slab was cut from the bulk crystal, with 4 bilayers, of which the lowest 2 are held. It has one OH for every two top Zn, at places that were sought with the learned potential PET-MAD and ranked in r²SCAN+rVV10. Its back has H on half of the O, which fills its bands. Here its cell has 54 O, 48 Zn, 29 H, Hf, 6 C and 3 N in all, on 1.08 nm², which makes 0.92 of the added species per nm². The slab is undoped, so the field of the crystal's spontaneous polarisation isn't screened by carriers.", "definition": "A binding energy is the energy that takes one electron out of that atom's core shell, with the other electrons relaxed and the nuclei held, as in the main line of an X-ray photoelectron spectrum (XPS). It counts from the clean face's vacuum level, with the substrate's own lines held where they are on the clean face, as spectra are aligned in practice. A measured spectrum counts from the sample's Fermi level, and so lies several eV lower, so it's the distances between the lines here, the substrate's included, that compare with one. A shift is this line less the other, so that a positive one is a higher binding energy. Its initial-state part is the change in the depth of the shell's Kohn–Sham level without a hole, and its final-state part is the rest, which is negative where the hole is better screened. Satellites, multiplets and vibrations are left out.", "method": "Plane-wave PAW DFT in VASP 6.6.1, in r²SCAN, HSE06 and PBEsol, all on that one structure, with a cutoff of 450 eV, real-space projectors, Gaussian smearing of 0.05 eV, the Γ point, and the Coulomb kernel cut off across the vacuum. The PAW files are O, Zn, H, Hf_sv_GW, C and N_GW. Each energy is the difference of two self-consistent total energies, with and without the hole (ΔSCF). The hole is spherical and has no spin, and the rest of the core is frozen. The runs have no spin. The electron leaves the slab. Our own classical correction turns the thin slab, with a hole in every cell, into a thick solid with one hole. It treats the hole as a charge in a layered dielectric (after Komsa and Pasquarello, Phys. Rev. Lett. 110, 095505, 2013), whose permittivity is the slab's own answer to a field in r²SCAN. With a hole the bands' fillings are held, with few or no empty bands, so VASP's warnings of too few bands and of their order are expected. The energy is minimised until a step gains under 3 meV, or for at most 16 steps (twice, if those still gain over 30), in PBEsol from the ground state's orbitals, and then in each other functional from the last one's. That aims at the state which grows out of the ground state, though where the hole pulls an empty level down, electrons can drift into it. Charges are Bader's, from critic2, and count the hole's own. They're only a rough guide to a shift, since a hole makes its atom's basin swell, and the border between two atoms of one element moves easily. So a species' gain of Bader electrons overstates what the hole draws from the slab, most of all where its atom is bonded to the surface. A bond here is a distance within about 0.4 Å of the sum of two covalent radii.", "scale": "The calculation gives only differences, so each functional is made to match one measured line of each element, which no shift depends on: Hf 4f7/2 at 14.2 eV from the Fermi level in hafnium (as given by the X-Ray Data Booklet), with HSE06 made to match r²SCAN on HfCl4 gas instead; N 1s at 405.52 eV in NH3 gas (as given by Jana and Herbert, 2023); C 1s at 290.84 eV in CH4 gas (as given by Wang and Chong, 2025); O 1s at 539.9 eV in H2O gas (as given by Ozaki et al., 2016); Zn 2p3/2 at 1021.8 eV from the Fermi level in zinc (as given by the X-Ray Data Booklet), with HSE06 made to match r²SCAN on ZnMe2 gas instead. ", "known_errors": "Our lab check was on OH, water and small molecules on oxides, half of them on TiO₂. r²SCAN missed 14 measured shifts between two lines of one element in one sample by 0.30 eV on average, or 11% of their mean size (HSE06 by 0.31 eV and PBEsol by 0.29 eV), and by 1.1 at most, and had the right sign in 14 of the 14 of 0.2 eV or more. It missed 4 distances between lines of unlike elements by 0.34 eV on average, or 0.16% (HSE06 by 0.26 eV and PBEsol by 0.53 eV), and by 0.5 at most. That met our own marks. It had no case like this one, with such a species on this sort of substrate, so these values' errors may be larger. A transition metal's own line in a compound is less sure: r²SCAN missed 6 measured shifts of Ti, Cr, Fe and Co between gases by 0.45 eV on average, or 18% (HSE06 by 0.30 eV). The scale of Hf and Zn is set in a metallic crystal, and carries over to other materials less well. On such scales r²SCAN's binding energies of gases were off from measurements by -0.1 to +0.1 eV for Sn, -1.2 to -0.3 eV for Ti, -1.1 to -0.3 eV for Cr, +0.3 to +0.4 eV for Fe and +0.2 to +0.9 eV for Co (at most 0.3%), and no other element was tested. A distance between such a line and another element's has that error too, and shifts between like compounds should be surer. On the molecules by which we chose the PAW files, r²SCAN's shifts differed on average from those of all-electron PySCF, whose whole core relaxes, by 0.04 eV for Hf (2%; 3 molecules; 0.25 eV in the final-state part alone), 0.04 eV for N (1%; 8 molecules; 0.02 eV in the final-state part alone), 0.05 eV for C (1%; 10 molecules; 0.03 eV in the final-state part alone), 0.03 eV for O (2%; 8 molecules; 0.05 eV in the final-state part alone) and 0.14 eV for Zn (6%; 3 molecules; 0.29 eV in the final-state part alone). In tests on a few insulators and semiconductors, a line moved by 0.03 eV on average and 0.16 at most with the holes twice as far apart, at the same coverage (21 holes, in PBEsol); by 0.03 eV on average and 0.10 at most with a thicker slab (9 holes, in PBEsol); by 0.01 eV on average and 0.08 at most with a finer k-mesh (15 holes, in PBEsol); by 0.03 eV on average and 0.13 at most with a cutoff of 600 eV and exact projectors (9 holes, in r²SCAN). Between our thin slabs of one compound, the distance of the substrate's own lines from each other varies by up to about 0.4 eV (0.7 in SrTiO₃). No shift of a surface species from a free molecule was checked against measurements, and such a one also has the error of the face's vacuum level. The lines are for this coverage, and include the field of the species in the other cells. In three PBEsol tests outside metals, a quarter of the coverage moved a line by 0.14 to 0.37 eV, or 14 to 27% of the species' change to the vacuum level. A line also depends on its structure: bonds 0.02 Å shorter moved one molecule's Hf 4f by 0.22 eV.", "not_calculated": "The lines of 1 further sort of atom in or beside the species.", "substrate": {"about": "Its own lines are of a hole on one atom near the clean slab's middle, which is only 5 Å under its outermost atoms, moved by their initial-state shifts to the mean of that element's atoms there.", "doubt": "This polar slab has a field of its own, which tilted the inner levels by about 0.14 eV a bilayer in a PBEsol test of one ending. That lowers the top's lines against the substrate's own by roughly 0.2 eV, which isn't taken out, and can be most of a shift.", "binding_energy_eV": {"Zn 2p3/2": {"r²SCAN": 1024.07, "HSE06": 1024.06, "PBEsol": 1024.09}, "O 1s": {"r²SCAN": 533.28, "HSE06": 533.11, "PBEsol": 533.52}}, "standard_deviation_of_those_atoms'_levels_in_r²SCAN_eV": {"Zn": 0.13, "O": 0.07}, "electronic_permittivity_in_the_slab's_middle_in_r²SCAN": 4.6, "change_of_the_vacuum_level_from_the_clean_face's_in_r²SCAN_eV": 1.03}, "lines": [{"line": "Hf 4f7/2", "atom": "Hf1", "which_is": "Hf in C6H18HfN3, bonded to 3 N, and to 2 O of the surface", "atoms_like_it_with_itself": 1, "bond_lengths_ang": {"N": [2.03, 2.22, 2.22], "surface O": [1.9, 2.18]}, "height_over_the_clean_face's_outermost_heavy_atom_ang": 1.3, "binding_energy_eV": {"r²SCAN": 18.42, "HSE06": 18.34, "PBEsol": 18.18}, "shifts": [{"from": "free Hf(NMe2)4's Hf bonded to 4 N", "eV": {"r²SCAN": -1.77, "HSE06": -1.85, "PBEsol": -1.74}, "initial-state_part_in_r²SCAN_eV": -0.95, "final-state_part_in_r²SCAN_eV": -0.82}], "in_r²SCAN": {"bader_charge_without_and_with_the_hole_e": [2.42, 2.49], "species'_gain_of_bader_electrons_with_the_hole": 0.43, "correction_for_the_hole's_images_already_included_eV": 3.37}}, {"line": "N 1s", "atom": "N2", "which_is": "N in C6H18HfN3, bonded to 2 C and Hf, and to Zn of the surface", "atoms_like_it_with_itself": 2, "bond_lengths_ang": {"C": [1.46, 1.48], "Hf": [2.22], "surface Zn": [2.05]}, "height_over_the_clean_face's_outermost_heavy_atom_ang": 0.8, "binding_energy_eV": {"r²SCAN": 401.16, "HSE06": 401.17, "PBEsol": 401.35}, "shifts": [{"from": "free Hf(NMe2)4's N bonded to 2 C and Hf", "eV": {"r²SCAN": -1.8, "HSE06": -1.83, "PBEsol": -1.78}, "initial-state_part_in_r²SCAN_eV": -0.65, "final-state_part_in_r²SCAN_eV": -1.15}], "in_r²SCAN": {"bader_charge_without_and_with_the_hole_e": [-1.27, -1.2], "species'_gain_of_bader_electrons_with_the_hole": 0.26, "range_of_the_like_atoms'_initial-state_shifts_from_this_one_eV": [0.0, 0.06], "correction_for_the_hole's_images_already_included_eV": 3.27}}, {"line": "C 1s", "atom": "C3", "which_is": "C in C6H18HfN3, bonded to 3 H and N", "atoms_like_it_with_itself": 6, "bond_lengths_ang": {"H": [1.09, 1.1, 1.1], "N": [1.45]}, "height_over_the_clean_face's_outermost_heavy_atom_ang": 4.2, "binding_energy_eV": {"r²SCAN": 288.98, "HSE06": 288.95, "PBEsol": 288.99}, "shifts": [{"from": "free Hf(NMe2)4's C bonded to 3 H and N (the mean of 8 such atoms, at 290.92 eV in r²SCAN, which lie from 290.85 to 290.98)", "eV": {"r²SCAN": -1.94, "HSE06": -1.99, "PBEsol": -1.9}, "initial-state_part_in_r²SCAN_eV": -1.14, "final-state_part_in_r²SCAN_eV": -0.8}], "in_r²SCAN": {"bader_charge_without_and_with_the_hole_e": [0.44, -0.72], "species'_gain_of_bader_electrons_with_the_hole": 0.18, "range_of_the_like_atoms'_initial-state_shifts_from_this_one_eV": [-0.27, 0.2], "correction_for_the_hole's_images_already_included_eV": 3.76}}, {"line": "N 1s", "atom": "N4", "which_is": "N in C6H18HfN3, bonded to 2 C and Hf", "atoms_like_it_with_itself": 1, "bond_lengths_ang": {"C": [1.45, 1.45], "Hf": [2.03]}, "height_over_the_clean_face's_outermost_heavy_atom_ang": 3.3, "binding_energy_eV": {"r²SCAN": 401.07, "HSE06": 401.06, "PBEsol": 401.28}, "shifts": [{"from": "free Hf(NMe2)4's N bonded to 2 C and Hf", "eV": {"r²SCAN": -1.89, "HSE06": -1.94, "PBEsol": -1.85}, "initial-state_part_in_r²SCAN_eV": -1.0, "final-state_part_in_r²SCAN_eV": -0.89}], "in_r²SCAN": {"bader_charge_without_and_with_the_hole_e": [-1.33, -1.2], "species'_gain_of_bader_electrons_with_the_hole": 0.23, "correction_for_the_hole's_images_already_included_eV": 3.62}}, {"line": "O 1s", "atom": "O5", "which_is": "surface O bonded to H and Zn, and to Hf of the species", "atoms_like_it_with_itself": 1, "bond_lengths_ang": {"H": [0.97], "Zn": [2.05], "species Hf": [2.18]}, "hydrogen_bonds": ["donated to O, 2.10 Å from the H"], "height_over_the_clean_face's_outermost_heavy_atom_ang": 0.6, "binding_energy_eV": {"r²SCAN": 534.35, "HSE06": 534.27, "PBEsol": 534.4}, "shifts": [{"from": "the substrate's own line", "eV": {"r²SCAN": 1.08, "HSE06": 1.16, "PBEsol": 0.88}, "initial-state_part_in_r²SCAN_eV": 0.09, "final-state_part_in_r²SCAN_eV": 0.99}], "in_r²SCAN": {"bader_charge_without_and_with_the_hole_e": [-1.33, -0.83], "correction_for_the_hole's_images_already_included_eV": 3.21}}, {"line": "Zn 2p3/2", "atom": "Zn6", "which_is": "surface Zn bonded to 3 O, and to N of the species", "atoms_like_it_with_itself": 2, "bond_lengths_ang": {"O": [1.98, 1.99, 2.01], "species N": [2.05]}, "height_over_the_clean_face's_outermost_heavy_atom_ang": -1.2, "binding_energy_eV": {"r²SCAN": 1024.16, "HSE06": 1024.17, "PBEsol": 1024.12}, "shifts": [{"from": "the substrate's own line", "eV": {"r²SCAN": 0.09, "HSE06": 0.11, "PBEsol": 0.03}, "initial-state_part_in_r²SCAN_eV": 0.18, "final-state_part_in_r²SCAN_eV": -0.09}], "in_r²SCAN": {"bader_charge_without_and_with_the_hole_e": [1.23, 1.8], "range_of_the_like_atoms'_initial-state_shifts_from_this_one_eV": [0.0, 0.15], "correction_for_the_hole's_images_already_included_eV": 3.08}}, {"line": "O 1s", "atom": "O7", "which_is": "surface O bonded to Zn, and to Hf of the species", "atoms_like_it_with_itself": 1, "bond_lengths_ang": {"Zn": [1.93], "species Hf": [1.9]}, "height_over_the_clean_face's_outermost_heavy_atom_ang": 0.6, "binding_energy_eV": {"r²SCAN": 532.36, "HSE06": 532.22, "PBEsol": 532.6}, "shifts": [{"from": "the substrate's own line", "eV": {"r²SCAN": -0.92, "HSE06": -0.9, "PBEsol": -0.92}, "initial-state_part_in_r²SCAN_eV": -1.05, "final-state_part_in_r²SCAN_eV": 0.13}], "in_r²SCAN": {"bader_charge_without_and_with_the_hole_e": [-1.22, -0.74], "correction_for_the_hole's_images_already_included_eV": 3.25}}, {"line": "O 1s", "atom": "O8", "which_is": "surface O bonded to H and 2 Zn", "atoms_like_it_with_itself": 2, "bond_lengths_ang": {"H": [0.97], "Zn": [2.02, 2.03]}, "height_over_the_clean_face's_outermost_heavy_atom_ang": 0.1, "binding_energy_eV": {"r²SCAN": 534.02, "HSE06": 533.91, "PBEsol": 534.15}, "shifts": [{"from": "the substrate's own line", "eV": {"r²SCAN": 0.75, "HSE06": 0.8, "PBEsol": 0.63}, "initial-state_part_in_r²SCAN_eV": -0.21, "final-state_part_in_r²SCAN_eV": 0.96}], "in_r²SCAN": {"bader_charge_without_and_with_the_hole_e": [-1.26, -0.8], "range_of_the_like_atoms'_initial-state_shifts_from_this_one_eV": [0.0, 0.13], "correction_for_the_hole's_images_already_included_eV": 3.12}}], "agreement_of_the_functionals": {"shifts_whose_sign_they_agree_on": 7, "shifts_whose_sign_they_disagree_on": 0, "other_shifts_within_0.1_eV_of_zero_in_one_or_more": 1, "their_mean_span": "0.11 eV, or 9% of the shifts' mean size"}, "clean_face's_top_atoms'_binding_energies_in_r²SCAN_eV": ["O bonded to H and 3 Zn, 0.0 Å deep: 534.63", "Zn bonded to 5 O, 1.1 Å deep: 1024.53", "Zn bonded to 4 O, 1.4 Å deep: 1024.38", "O bonded to 4 Zn, 1.7 Å deep: 533.29", "O bonded to 4 Zn, 2.1 Å deep: 533.06"], "structure": {"about": "In Å, with z along the outward normal. The atoms with lines are numbered, and the rest of the species and the slab's nearest atoms follow.", "cell_ang": [[11.174, 0.0, 0.0], [-5.587, 9.677, 0.0], [0.0, 0.0, 26.0]], "atoms": ["Hf1 0.00 0.00 0.00", "N2 -1.88 1.07 -0.50", "C3 -0.59 -1.19 2.83", "N4 -0.04 -0.12 2.02", "O5 0.84 1.87 -0.74", "Zn6 -1.46 1.18 -2.51", "O7 -0.69 -1.62 -0.69", "O8 5.71 1.76 -1.23", "C 0.52 0.94 2.83", "H 0.18 -1.65 3.47", "H -1.39 -0.83 3.49", "H -1.00 -1.97 2.19", "H -0.23 1.40 3.48", "H 0.94 1.73 2.19", "H 1.33 0.58 3.48", "C 2.30 -2.02 -0.08", "N 2.05 -0.65 -0.53", "C 3.17 0.17 -0.09", "H 1.49 -2.68 -0.38", "H 2.37 -2.06 1.02", "H 3.25 -2.42 -0.46", "H 3.02 1.21 -0.38", "H 3.28 0.15 1.00", "H 4.13 -0.17 -0.51", "C -2.98 0.18 -0.10", "C -2.15 2.39 0.08", "H -2.86 -0.80 -0.56", "H -2.97 0.03 0.99", "H -3.95 0.62 -0.36", "H -1.40 3.12 -0.21", "H -3.13 2.78 -0.23", "H -2.17 2.34 1.18", "H 5.43 2.49 -0.67", "H 0.43 2.70 -0.44", "Zn -1.27 -1.96 -2.50", "O -0.47 2.72 -3.25", "O -3.32 1.03 -3.20", "O -0.29 -0.31 -3.18", "Zn 4.38 1.34 -2.69", "Zn 6.89 2.67 -2.62", "Zn 1.39 2.68 -2.54", "Zn 1.61 -0.51 -2.54", "H -0.17 -4.20 -0.56", "O 0.12 4.65 -1.15", "H 5.84 -1.80 -0.43", "H -0.16 5.23 -0.43", "Zn -4.27 -0.62 -2.65", "Zn 1.30 -3.84 -2.62", "Zn 4.32 -2.05 -2.73", "O 5.13 2.99 -3.48", "O 0.13 -4.85 -1.21", "O 5.90 -2.00 -1.37", "Zn -1.24 4.41 -2.64", "O 2.40 -2.24 -3.13", "O 2.49 1.16 -3.17", "O -3.15 -2.17 -3.12"]}, "run_times": ["the ground state of a slab in VASP, in PBEsol and then r²SCAN and then HSE06, with its answer to a field (141 atoms): 2,879 s on 16 vCPUs (AMD EPYC).", "a core hole of a slab in VASP, in PBEsol and then r²SCAN and then HSE06, 8 runs (141 atoms): 1,535 to 4,551 s each on 16 vCPUs (AMD EPYC, Intel Xeon)."]}